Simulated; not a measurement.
{"formula": "B2S3", "space_group": "Cc", "property": "band gap under pressure", "method": {"name": "r²SCAN, from cells of slightly less and more volume with the shape and atoms relaxed, at 0 K", "program": "dft", "known_error": "In our tests of r²SCAN on nine mostly stiff crystals without moments, the gap's dE/d ln V was on average 1.0 eV from the measured one and its dE/dP 7 meV per GPa, though a soft crystal's error per GPa can be many times that."}, "notes": ["The remaining notes are on the crystal's structure and ground state.", "The gap in r²SCAN is typically 20 to 30% too narrow, by our tests."], "caution": "Some of these results are doubtful; see the notes after them.", "structure": {"cell": {"a": 9.799, "b": 5.571, "c": 6.067, "beta": 120.64}, "sites": [["B", "4a", 0, 0.0605, 0], ["B", "4a", 0.1638, 0.4063, 0.4905], ["S", "4a", 0.0453, 0.4024, 0.1119], ["S", "4a", 0.1914, 0.1027, 0.6319], ["S", "4a", 0.3693, 0.431, 0.1253]], "relaxed_in": "r²SCAN", "starting_structure": "a calculated one from the Open Quantum Materials Database"}, "values": {"gap_slope_with_pressure_meV_per_GPa": null, "gap_slope_with_log_volume_eV": null, "least_direct_gap_slope_with_log_volume_eV": -0.06, "hydrostatic_bulk_modulus_GPa": 83.2}, "ground_state": {"method": "r²SCAN", "program": "dft", "energy_above_hull_meV_per_atom": 80, "band_gap_eV": 2.4, "magnetic_order": "none"}, "notes_on_the_results": {"notes": ["With 2% less and more volume (steps of 0.02 in ln V), and the shape and atoms relaxed, the pressure changes by +1.73 and −1.60 GPa, which is a bulk modulus of 83.2 GPa. Each 1% of volume changes a by 0.42%, b by 0.38% and c by 0.21%, and the angles too.", "The r²SCAN gap changes by −91 meV when squeezed and by +63 meV when stretched. Those make no single slope, as the bottom of the conduction bands moves to another k-point when stretched. The squeezed side alone gives a dE/d ln V of 4.53 eV and the stretched side 3.13, and neither counts as a result.", "The least direct gap changes by +1 meV when squeezed and by −1 meV when stretched, so its dE/d ln V is −0.06 eV and its dE/dP is 0.7 meV per GPa.", "A slope of under 1 eV in the volume is within the method's error, so even its sign is unsure.", "The remaining notes are on the crystal's structure and ground state.", "The crystal lies 80 meV per atom above another structure of this formula, one from our own calculations in space group Cm, whose strongest bonds, judged by their lengths, form layers.", "Another structure of this formula, a measured one (COD 1510827) in space group P2_1/c, whose strongest bonds, judged by their lengths, form layers, lies 73 meV per atom below the crystal."]}, "run_times": {"this_property": ["r²SCAN relaxation in a fixed cell, 7 runs (10 atoms, 288 k-points): from 7 s (2 steps) to 20 s (5 steps) on 16 vCPUs (Intel Xeon), summing to 92 s.", "r²SCAN single point with band energies, 3 runs (10 atoms, 4×4×4 k-mesh): from 14 s to 16 s (both of those: bands at 81 k-points) on 4 vCPUs (Intel Xeon), summing to 45 s.", "Together these used 28 vCPU-minutes."]}}